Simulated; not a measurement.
{"material": "amorphous SiO₂/largely crystalline HfO₂ with an oxide layer of 50% Nb and 50% Ta", "family": "dipole layers between amorphous silica and largely crystalline hafnia", "design": {"dopant": "Nb", "codopant": "Ta", "share": 50}, "added_cations_1e14_per_cm2": {"Nb": 3.63, "Ta": 3.63}, "method": "Learned potentials made this structure. NEP89 quenched the two films, and PET-MAD relaxed them, and then, with every mass set to 25 u, melted the middle of the stack at 5000 K, held it at 3200 K for 4.5 ps, cooled it to 1400 K in 9 ps and then to 100 K, and relaxed it. r²SCAN at 500 eV (PAW, Γ point, dipole correction) then relaxed it for up to 12 steps, towards 0.12 eV/Å. Atoms tagged 0 stayed where the potentials put them, and those tagged 2 moved as one body. The undoped stacks' and crystalline oxides' values were calculated beforehand in the DFT code, with the same PAW files. A threshold shift is the vacuum step of a blank, which is the same stack with a layer of HfO₂, less this stack's.", "check_against_measurements": "This method missed its check: for six elements, differences between mean shifts were 0.32 V off, where 0.25 was allowed and predicting no change gives 0.44. That supports a large change's direction, and not its size. The other quantities are unchecked. No measured shift was compared for Nb.", "limits": "There is no silicon channel, gate metal or fixed charge, and the layer was put at the interface by hand. The potentials have no explicit long-range electrostatics. PET-MAD's energies favour large dipoles more than r²SCAN's do, so it probably exaggerates differences between layers. The slab's free faces can set its gap. The melt's height is fixed by an assumed volume for each oxide, which the added thickness mostly repeats.", "note": "This is one small glass. Its step scatters from glass to glass by 0.6 to 1.2 V, depending on the layer, so only the mean of many is a prediction. A state's shares are as the DFT code divides it among the atoms, and another division would give other shares.", "zero_of_the_shifts": "The blank only adds HfO₂ to HfO₂, which should shift nothing, yet its vacuum step lies 0.26 ± 0.05 V from that of the stack with no layer, for an unknown cause. So the zero of these shifts is unsure by about that much, and those from the blank were mostly more negative than the measured ones. This layer's mean shift is negative from the blank and positive from the stack with no layer, so the calculation doesn't show which way it moves a threshold.", "threshold_shift_of_all_cells_V": {"mean": -0.201, "standard_error": 0.067, "cells": 128, "mean_from_the_stack_with_no_layer": 0.063}, "r2SCAN": {"vacuum_step_hafnia_less_silica_eV": -0.363, "slab_gap_eV": 2.573, "highest_filled_state_shares": {"Si": 0.0, "O": 0.95, "Hf": 0.05, "Ta": 0.0, "Nb": 0.0}, "lowest_empty_state_shares": {"Si": 0.02, "O": 0.3, "Hf": 0.0, "Ta": 0.04, "Nb": 0.64}, "threshold_shift_V": -1.242, "largest_force_left_eV_per_angstrom": 0.114, "dopants": {"Nb": {"effective_coordination_number": 4.74, "oxygen_bond_angstrom": 1.923, "share_of_its_oxygens_on_Si": 0.35, "share_of_its_oxygens_on_Hf": 0.35}, "Ta": {"effective_coordination_number": 4.75, "oxygen_bond_angstrom": 1.914, "share_of_its_oxygens_on_Si": 0.38, "share_of_its_oxygens_on_Hf": 0.38}}, "Si_O_Si_bridges": 40, "oxygens_on_one_Si": 16, "O_O_bonds": 0}, "structure_from_the_learned_potentials": {"cell_angstrom": [10.5, 10.5, 30.0], "elements": "Si Si O O Si O O Si O Si Si Si O O O O Si Si O O O O Si O O O O O Si O Si O O O O O Si O Si O Si O O O O O O O O O Si O Si Si Si Si O Si O O O O O Si Si O O O O O O Si O Hf O Hf O O O O O O O O O Hf O Hf Hf O O O O O O Hf Hf O Hf Hf O O O O O O Hf Hf O Hf Hf Hf O O Hf O Hf O O Hf O Hf O O Hf Hf O Hf O O O O O O Hf O O O O Hf O Hf O O O O O Ta O O O O O O Nb O O Nb O O Ta O O O Ta Nb O O O Nb Ta O", "tags": "0110000100011010001011010101101001010110101110000001011100011110110101012221211111212112122112121111211222211121222122222222121122211122112211111111111111111111111111111111", "positions_angstrom": [[4.136, 7.156, 6.425], [7.869, 10.433, 12.268], [6.164, 5.291, 11.488], [8.192, 3.64, 8.743], [0.783, 10.255, 6.077], [3.46, 0.611, 9.109], [5.888, 6.121, 8.644], [4.665, 5.912, 11.564], [10.328, 5.417, 8.022], [1.398, 2.364, 6.57], [1.23, 7.497, 5.996], [5.482, 7.208, 16.382], [8.628, 9.766, 10.992], [1.045, 3.868, 6.146], [2.571, 2.702, 10.171], [9.166, 0.664, 8.942], [3.33, 0.616, 7.502], [4.938, 7.411, 9.04], [4.193, 6.28, 16.028], [4.761, 0.127, 6.962], [5.391, 2.776, 12.916], [6.336, 7.373, 14.984], [5.347, 4.935, 7.622], [2.994, 0.568, 11.821], [4.253, 4.158, 8.531], [9.923, 7.68, 11.848], [7.31, 9.97, 7.178], [1.156, 6.692, 10.165], [8.913, 8.215, 10.666], [4.71, 5.647, 6.306], [8.652, 3.545, 10.271], [0.608, 2.029, 7.952], [0.932, 1.259, 5.442], [2.755, 8.347, 14.478], [3.703, 7.352, 7.984], [3.701, 4.765, 11.012], [5.804, 9.42, 7.246], [5.17, 2.547, 10.355], [8.093, 3.784, 16.194], [8.168, 1.87, 6.796], [10.464, 1.523, 9.343], [9.794, 10.191, 6.673], [7.59, 2.864, 11.271], [6.497, 0.642, 11.806], [1.751, 8.779, 11.963], [0.265, 6.257, 5.553], [1.03, 7.616, 7.626], [5.348, 8.243, 6.178], [2.071, 10.156, 7.095], [5.714, 8.797, 8.75], [7.937, 3.423, 7.17], [1.014, 0.601, 10.143], [8.584, 0.428, 7.42], [2.55, 1.085, 10.355], [3.936, 3.546, 9.989], [1.018, 7.358, 11.666], [6.418, 3.913, 6.993], [10.377, 4.962, 6.46], [2.784, 7.264, 5.568], [4.526, 7.23, 10.607], [7.543, 7.384, 10.915], [10.046, 2.748, 10.316], [6.972, 4.031, 15.049], [0.256, 6.779, 8.791], [6.141, 2.219, 11.599], [7.523, 9.146, 13.212], [2.973, 2.084, 6.872], [9.51, 7.772, 9.233], [0.846, 8.879, 5.226], [1.549, 6.36, 12.833], [8.918, 4.305, 6.215], [7.641, 5.898, 11.552], [3.644, 0.269, 24.71], [10.264, 7.267, 23.247], [6.13, 2.017, 22.946], [0.75, 3.881, 19.381], [6.128, 5.516, 22.954], [7.362, 10.362, 20.785], [2.068, 5.711, 18.709], [1.72, 3.272, 17.725], [4.776, 7.218, 21.097], [9.858, 2.078, 18.79], [0.878, 9.015, 22.954], [6.585, 6.728, 17.42], [0.876, 5.518, 22.96], [0.84, 7.245, 19.399], [1.045, 1.388, 13.516], [2.351, 2.018, 24.338], [3.024, 4.618, 17.109], [8.892, 3.766, 24.715], [8.853, 2.022, 22.751], [4.807, 8.702, 16.552], [9.099, 2.537, 15.655], [3.606, 2.024, 22.754], [8.031, 7.794, 19.41], [10.263, 3.767, 23.243], [3.53, 8.839, 20.635], [10.083, 3.487, 21.059], [8.937, 1.914, 20.697], [3.501, 2.23, 20.685], [6.128, 9.016, 22.951], [7.113, 2.258, 20.086], [10.038, 0.235, 21.058], [3.604, 9.015, 22.758], [3.642, 3.766, 24.713], [8.85, 5.516, 22.758], [2.35, 5.516, 24.343], [8.862, 9.095, 20.666], [4.771, 9.183, 19.189], [5.883, 0.272, 19.502], [2.35, 9.015, 24.342], [8.615, 1.136, 17.359], [8.892, 0.27, 24.705], [8.891, 7.267, 24.717], [7.599, 9.015, 24.339], [2.339, 7.138, 20.748], [10.267, 0.267, 23.238], [6.451, 3.766, 24.764], [3.601, 5.516, 22.757], [7.601, 2.018, 24.335], [3.641, 7.266, 24.711], [5.016, 0.268, 23.24], [6.453, 0.269, 24.764], [1.201, 3.765, 24.77], [1.188, 0.516, 18.475], [7.599, 5.516, 24.342], [2.986, 0.423, 17.467], [6.054, 3.609, 19.101], [1.204, 0.268, 24.765], [1.201, 7.269, 24.774], [6.451, 7.267, 24.767], [1.776, 1.641, 19.944], [4.39, 0.326, 21.131], [1.597, 8.809, 16.722], [5.013, 3.766, 23.239], [8.853, 9.013, 22.756], [10.225, 7.589, 21.019], [6.14, 1.246, 15.327], [0.879, 2.019, 22.951], [5.014, 7.265, 23.241], [4.722, 1.98, 19.081], [3.64, 5.576, 20.479], [7.056, 0.228, 17.941], [7.393, 5.042, 19.422], [3.307, 0.239, 14.622], [7.339, 2.979, 17.43], [1.959, 5.381, 15.464], [8.297, 6.254, 18.383], [0.399, 0.748, 16.454], [2.318, 4.001, 20.681], [8.786, 10.265, 15.742], [9.358, 7.7, 15.256], [8.735, 5.134, 16.721], [8.801, 5.064, 10.815], [10.198, 9.021, 16.494], [10.01, 7.572, 17.696], [4.152, 3.357, 15.968], [2.05, 10.191, 13.273], [8.821, 0.893, 13.161], [4.901, 3.847, 21.016], [7.93, 7.601, 14.136], [8.062, 6.047, 13.121], [4.302, 6.158, 13.119], [10.037, 5.534, 19.164], [3.246, 9.652, 16.19], [5.529, 2.783, 14.835], [0.407, 9.701, 14.379], [4.461, 4.852, 18.632], [9.767, 9.998, 18.265], [2.809, 6.487, 14.286], [10.07, 1.006, 14.63], [1.744, 9.245, 19.425]]}, "structure_after_r2SCAN": {"cell_angstrom": [10.5, 10.5, 30.0], "elements": "Si Si O O Si O O Si O Si Si Si O O O O Si Si O O O O Si O O O O O Si O Si O O O O O Si O Si O Si O O O O O O O O O Si O Si Si Si Si O Si O O O O O Si Si O O O O O O Si O Hf O Hf O O O O O O O O O Hf O Hf Hf O O O O O O Hf Hf O Hf Hf O O O O O O Hf Hf O Hf Hf Hf O O Hf O Hf O O Hf O Hf O O Hf Hf O Hf O O O O O O Hf O O O O Hf O Hf O O O O O Ta O O O O O O Nb O O Nb O O Ta O O O Ta Nb O O O Nb Ta O", "tags": "0110000100011010001011010101101001010110101110000001011100011110110101012221211111212112122112121111211222211121222122222222121122211122112211111111111111111111111111111111", "positions_angstrom": [[4.136, 7.156, 6.425], [7.907, 10.428, 12.267], [6.196, 5.289, 11.444], [8.192, 3.64, 8.743], [0.783, 10.255, 6.077], [3.46, 0.611, 9.109], [5.888, 6.121, 8.644], [4.698, 5.9, 11.558], [10.328, 5.417, 8.022], [1.398, 2.364, 6.57], [1.23, 7.497, 5.996], [5.569, 7.208, 16.352], [8.664, 9.768, 10.983], [1.045, 3.868, 6.146], [2.58, 2.706, 10.163], [9.166, 0.664, 8.942], [3.33, 0.616, 7.502], [4.938, 7.411, 9.04], [4.263, 6.296, 16.009], [4.761, 0.127, 6.962], [5.411, 2.76, 12.884], [6.411, 7.355, 14.946], [5.347, 4.935, 7.622], [3.053, 0.574, 11.794], [4.253, 4.158, 8.531], [9.959, 7.678, 11.848], [7.31, 9.97, 7.178], [1.165, 6.682, 10.156], [8.946, 8.217, 10.672], [4.71, 5.647, 6.306], [8.668, 3.548, 10.266], [0.608, 2.029, 7.952], [0.932, 1.259, 5.442], [2.848, 8.36, 14.423], [3.703, 7.352, 7.984], [3.731, 4.75, 11.02], [5.804, 9.42, 7.246], [5.188, 2.528, 10.326], [8.168, 3.741, 16.148], [8.168, 1.87, 6.796], [10.469, 1.519, 9.345], [9.794, 10.191, 6.673], [7.602, 2.868, 11.253], [6.538, 0.632, 11.781], [1.798, 8.782, 11.905], [0.265, 6.257, 5.553], [1.03, 7.616, 7.626], [5.348, 8.243, 6.178], [2.071, 10.156, 7.095], [5.714, 8.797, 8.75], [7.937, 3.423, 7.17], [1.022, 0.605, 10.145], [8.584, 0.428, 7.42], [2.558, 1.092, 10.354], [3.952, 3.537, 9.99], [1.059, 7.359, 11.659], [6.418, 3.913, 6.993], [10.377, 4.962, 6.46], [2.784, 7.264, 5.568], [4.535, 7.225, 10.607], [7.574, 7.386, 10.911], [10.06, 2.749, 10.309], [7.043, 3.972, 15.002], [0.256, 6.779, 8.791], [6.161, 2.201, 11.572], [7.557, 9.137, 13.195], [2.973, 2.084, 6.872], [9.521, 7.774, 9.23], [0.846, 8.879, 5.226], [1.613, 6.38, 12.828], [8.918, 4.305, 6.215], [7.671, 5.896, 11.537], [3.752, 0.198, 24.675], [10.372, 7.195, 23.212], [6.238, 1.946, 22.911], [0.852, 3.826, 19.37], [6.236, 5.445, 22.919], [7.474, 10.316, 20.751], [2.153, 5.656, 18.686], [1.81, 3.23, 17.692], [4.877, 7.156, 21.047], [9.956, 1.984, 18.752], [0.987, 8.944, 22.919], [6.676, 6.715, 17.378], [0.984, 5.446, 22.925], [0.943, 7.193, 19.375], [1.116, 1.378, 13.467], [2.459, 1.946, 24.303], [3.09, 4.594, 17.083], [9.001, 3.694, 24.68], [8.961, 1.951, 22.716], [4.925, 8.716, 16.508], [9.186, 2.508, 15.618], [3.714, 1.953, 22.719], [8.169, 7.756, 19.341], [10.372, 3.696, 23.208], [3.632, 8.78, 20.6], [10.184, 3.411, 21.013], [9.033, 1.837, 20.666], [3.602, 2.167, 20.654], [6.237, 8.945, 22.916], [7.224, 2.201, 20.025], [10.148, 0.157, 21.004], [3.713, 8.944, 22.723], [3.75, 3.695, 24.678], [8.959, 5.445, 22.723], [2.458, 5.444, 24.308], [8.958, 9.03, 20.655], [4.865, 9.125, 19.146], [5.984, 0.213, 19.466], [2.458, 8.944, 24.307], [8.684, 1.09, 17.314], [9.001, 0.198, 24.67], [8.999, 7.196, 24.682], [7.707, 8.944, 24.304], [2.438, 7.079, 20.711], [10.375, 0.196, 23.203], [6.559, 3.694, 24.729], [3.709, 5.445, 22.722], [7.709, 1.946, 24.3], [3.749, 7.195, 24.676], [5.125, 0.196, 23.205], [6.562, 0.198, 24.729], [1.309, 3.694, 24.735], [1.266, 0.472, 18.44], [7.707, 5.444, 24.306], [3.078, 0.401, 17.448], [6.142, 3.552, 19.07], [1.312, 0.197, 24.73], [1.309, 7.198, 24.739], [6.559, 7.196, 24.732], [1.882, 1.591, 19.897], [4.504, 0.259, 21.092], [1.702, 8.799, 16.658], [5.121, 3.695, 23.204], [8.961, 8.942, 22.721], [10.33, 7.53, 20.984], [6.163, 1.209, 15.303], [0.987, 1.947, 22.916], [5.122, 7.193, 23.206], [4.822, 1.915, 19.048], [3.743, 5.52, 20.457], [7.141, 0.168, 17.892], [7.462, 5.008, 19.378], [3.365, 0.252, 14.596], [7.424, 2.935, 17.386], [2.012, 5.397, 15.46], [8.39, 6.197, 18.343], [0.504, 0.718, 16.39], [2.429, 3.938, 20.651], [8.888, 10.23, 15.703], [9.428, 7.68, 15.215], [8.809, 5.096, 16.668], [8.831, 5.067, 10.791], [10.296, 8.972, 16.463], [10.145, 7.508, 17.627], [4.214, 3.358, 15.923], [2.122, 10.174, 13.246], [8.873, 0.884, 13.143], [5.01, 3.779, 20.972], [8.001, 7.587, 14.101], [8.098, 6.018, 13.098], [4.366, 6.142, 13.117], [10.122, 5.483, 19.125], [3.351, 9.654, 16.155], [5.578, 2.751, 14.801], [0.483, 9.684, 14.284], [4.55, 4.789, 18.589], [9.854, 9.936, 18.191], [2.875, 6.488, 14.284], [10.158, 0.992, 14.596], [1.836, 9.192, 19.378]]}, "run_times": ["melt and quench of 2 cells with the learned potential PET-MAD, 64 runs (172 atoms): 2,566 to 5,999 s each on 4 vCPUs (AMD EPYC, Intel Xeon).", "r²SCAN relaxation, 128 runs (172 atoms): 135 to 1,030 s each on 16 vCPUs (AMD EPYC, Intel Xeon).", "HSE06 single point, 4 runs (172 atoms): 442 to 1,088 s each on 16 vCPUs (AMD EPYC, Intel Xeon)."]}